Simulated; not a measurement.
{"formula": "Zn3O(SO4)2", "space_group": "P2_1/m", "property": "lattice thermal conductivity", "of": {"temperature_K": 300}, "method": {"name": "harmonic phonons by finite displacements in r²SCAN", "program": "Our DFT code for the forces and phonopy 4.13 for the interpolation, with our own scripts for the force constants and sums", "known_error": "In our tests of r²SCAN, 11 of 136 crystals with a measured structure had an imaginary mode, and in 7 crystals whose lowest mode was at 20i to 73i cm⁻¹, VASP's lay within 9 cm⁻¹ of it."}, "notes": ["Wavevectors q are in the reciprocal axes of the conventional cell.", "The remaining notes are on the crystal's structure and ground state.", "The gap in r²SCAN is typically 20 to 30% too narrow, by our tests."], "caution": "Some of these results are doubtful; see the notes after them.", "values": {"conductivity_W_per_m_K": null}, "structure": {"cell": {"a": 7.397, "b": 6.651, "c": 7.934, "beta": 117.83}, "sites": [["Zn", "2a", 0, 0, 0], ["Zn", "2e", 0.1662, 0.25, 0.7778], ["Zn", "2e", 0.3743, 0.25, 0.2572], ["S", "2e", 0.5556, 0.25, 0.7143], ["S", "2e", 0.8489, 0.25, 0.3], ["O", "2e", 0.1301, 0.25, 0.008], ["O", "2e", 0.3983, 0.25, 0.5135], ["O", "2e", 0.4529, 0.25, 0.8351], ["O", "2e", 0.6333, 0.25, 0.2556], ["O", "2e", 0.9775, 0.25, 0.506], ["O", "4f", 0.1085, 0.5698, 0.7869], ["O", "4f", 0.3108, 0.5703, 0.2422]], "relaxed_in": "r²SCAN", "starting_structure": "a measured one from the Crystallography Open Database"}, "ground_state": {"method": "r²SCAN", "program": "our DFT code", "energy_above_hull_meV_per_atom": 6, "magnetic_order": "none"}, "notes_on_the_results": {"notes": ["No conductivity was calculated, since the Boltzmann equation needs every phonon to be real.", "There are imaginary modes at 6 of the 8 wavevectors that were calculated. The lowest calculated mode is 39i cm⁻¹ at q = (1/2, 0, 0). It has 91% of its kinetic energy on O. O moves furthest. So the crystal would distort at 0 K, unless zero-point motion prevents it. Heat can make such a structure stable, which harmonic phonons can't show."]}, "run_times": {"this_property": ["Our DFT code, r²SCAN single point (28 atoms, 48 k-points): 29 s on 4 vCPUs (AMD EPYC).", "Our DFT code, r²SCAN single point, 219 runs: from 11 s (28 atoms, 48 k-points) to 61 s (56 atoms, 24 k-points) on 16 vCPUs, summing to 85 min.", "Our DFT code, r²SCAN DFPT permittivity and Born charges with their ground state (28 atoms, 36 k-points, further k-points of its own for the field's response): 20 s on 16 vCPUs (AMD EPYC).", "phonopy, phonon spectrum and thermal properties from given force constants (28 atoms): 28 s on 4 vCPUs (Intel Xeon).", "phonopy, phonon density of states from given force constants (28 atoms): 7 s on 4 vCPUs (Intel Xeon).", "Together these used 23 vCPU-hours."]}}